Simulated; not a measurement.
{"formula": "KCoO2", "space_group": "P4/nmm", "property": "band gap and magnetic moments under pressure", "method": {"name": "r²SCAN+U (U = 2.3 eV on Co), from cells of slightly less and more volume with the shape and atoms relaxed, at 0 K", "program": "dft", "known_error": "In our tests of r²SCAN on nine mostly stiff crystals without moments, the gap's dE/d ln V was on average 1.0 eV from the measured one and its dE/dP 7 meV per GPa, though a soft crystal's error per GPa can be many times that, and those tests say nothing of a magnet's slopes."}, "notes": ["The remaining notes are on the crystal's structure and ground state.", "In our tests on oxides, the gap in r²SCAN with a U missed measured ones by 0.5 eV on average, and was about as often too wide as too narrow.", "r²SCAN+U can choose the wrong magnetic order, or give one to a crystal that really has none."], "caution": "Some of these results are doubtful; see the notes after them.", "structure": {"origin_choice": 2, "cell": {"a": 3.796, "c": 7.925}, "sites": [["K", "2c", 0.25, 0.25, 0.3436], ["Co", "2c", 0.25, 0.25, 0.9087], ["O", "2a", 0.75, 0.25, 0], ["O", "2c", 0.25, 0.25, 0.6899]], "relaxed_in": "r²SCAN+U (U = 2.3 eV on Co)", "starting_structure": "a measured one from the Crystallography Open Database"}, "values": {"gap_slope_with_pressure_meV_per_GPa": 1.2, "gap_slope_with_log_volume_eV": -0.08, "least_direct_gap_slope_with_log_volume_eV": -0.3, "log_moment_slope_with_log_volume": 0.07, "hydrostatic_bulk_modulus_GPa": 71.8}, "ground_state": {"method": "r²SCAN+U", "program": "dft", "energy_above_hull_meV_per_atom": 0, "band_gap_eV": 1.87, "magnetic_order": "antiferromagnetic", "kind_of_order_is_decided_in_this_method": false}, "notes_on_the_results": {"notes": ["With 2% less and more volume (steps of 0.02 in ln V), and the shape and atoms relaxed, in the same magnetic order, the pressure changes by +1.54 and −1.33 GPa, which is a bulk modulus of 71.8 GPa. Each 1% of volume changes a by 0.21% and c by 0.58%.", "The r²SCAN+U gap changes by +2 meV when squeezed and by −1 meV when stretched, so dE/d ln V is −0.08 eV and dE/dP is 1.2 meV per GPa.", "The least direct gap changes by +7 meV when squeezed and by −5 meV when stretched, so its dE/d ln V is −0.30 eV and its dE/dP is 4.2 meV per GPa.", "The integral of the spin density's size, which is 0.92 μB per atom, changes by −0.15% when squeezed and by +0.14% when stretched, so d ln m/d ln V is 0.07.", "A slope of under 1 eV in the volume is within the method's error, so even its sign is unsure.", "The remaining notes are on the crystal's structure and ground state.", "An atom of Co has a shortest bond of 1.73 Å, against 1.91 in the starting structure.", "The magnetic order is undecided, since the states that were compared may fill their orbitals differently."]}, "run_times": {"this_property": ["r²SCAN+U relaxation in a fixed cell, 8 runs (16 atoms, 200 k-points, spin-polarised): from 13 s (1 step) to 42 s (5 steps) on 16 vCPUs (AMD EPYC), summing to 3.4 min.", "r²SCAN+U single point with band energies, 3 runs (16 atoms, 200 k-points, bands at 55 k-points, spin-polarised): 20 to 21 s each on 16 vCPUs (AMD EPYC), summing to 61 s.", "Together these used 70 vCPU-minutes."]}}